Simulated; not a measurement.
{"material": "amorphous SiO₂/largely crystalline HfO₂ with an oxide layer of 50% Nb and 50% Tm", "family": "dipole layers between amorphous silica and largely crystalline hafnia", "design": {"dopant": "Tm", "codopant": "Nb", "share": 50}, "added_cations_1e14_per_cm2": {"Nb": 3.63, "Tm": 3.63}, "method": "Learned potentials made this structure. NEP89 quenched the two films, and PET-MAD relaxed them, and then, with every mass set to 25 u, melted the middle of the stack at 5000 K, held it at 3200 K for 4.5 ps, cooled it to 1400 K in 9 ps and then to 100 K, and relaxed it. r²SCAN in our DFT code at 500 eV (PAW, Γ point, dipole correction) then relaxed it for up to 12 steps, towards 0.12 eV/Å. Atoms tagged 0 stayed where the potentials put them, and those tagged 2 moved as one body. The undoped stacks' and crystalline oxides' values were calculated beforehand in our DFT code, with the same PAW files. A threshold shift is the vacuum step of a blank, which is the same stack with a layer of HfO₂, less this stack's. The learned potential is poor for open 4f shells, so it melted Lu in place of Tm, and only the DFT relaxation tells the two apart. There Tm is trivalent, with its 4f electrons held in the core, so their levels are left out of the gap.", "check_against_measurements": "This method missed its check: for six elements, differences between mean shifts were 0.32 V off, where 0.25 was allowed and predicting no change gives 0.44. That supports a large change's direction, and not its size. The other quantities are unchecked. No measured shift was compared for Nb. No measured shift was compared for Tm.", "limits": "There is no silicon channel, gate metal or fixed charge, and the layer was put at the interface by hand. The potentials have no explicit long-range electrostatics. PET-MAD's energies favour large dipoles more than r²SCAN's do, so it probably exaggerates differences between layers. The slab's free faces can set its gap. The melt's height is fixed by an assumed volume for each oxide, which the added thickness mostly repeats.", "note": "This is one small glass. Its step scatters from glass to glass by 0.6 to 1.2 V, depending on the layer, so only the mean of many is a prediction. A state's shares are as our DFT code divides it among the atoms, and another division would give other shares.", "caution": "Some of these results are doubtful; see the notes after them.", "zero_of_the_shifts": "The blank only adds HfO₂ to HfO₂, which should shift nothing, yet its vacuum step lies 0.26 ± 0.05 V from that of the stack with no layer, for an unknown cause. So the zero of these shifts is unsure by about that much, and those from the blank were mostly more negative than the measured ones. This layer's mean shift is negative from the blank and positive from the stack with no layer, so the calculation doesn't show which way it moves a threshold.", "threshold_shift_of_all_cells_V": {"mean": -0.153, "standard_error": 0.073, "cells": 128, "mean_from_the_stack_with_no_layer": 0.112}, "r2SCAN": {"vacuum_step_hafnia_less_silica_eV": -1.725, "slab_gap_eV": 3.587, "highest_filled_state_shares": {"O": 0.95, "Si": 0.03, "Hf": 0.01, "Tm": 0.0, "Nb": 0.0}, "lowest_empty_state_shares": {"O": 0.31, "Si": 0.0, "Hf": 0.08, "Tm": 0.01, "Nb": 0.6}, "threshold_shift_V": 0.201, "largest_force_left_eV_per_angstrom": 0.065, "dopants": {"Nb": {"effective_coordination_number": 4.61, "oxygen_bond_angstrom": 1.913, "share_of_its_oxygens_on_Si": 0.1, "share_of_its_oxygens_on_Hf": 0.75}, "Tm": {"effective_coordination_number": 5.87, "oxygen_bond_angstrom": 2.212, "share_of_its_oxygens_on_Si": 0.35, "share_of_its_oxygens_on_Hf": 0.7}}, "Si_O_Si_bridges": 41, "oxygens_on_one_Si": 14, "O_O_bonds": 0}, "structure_from_the_learned_potentials": {"cell_angstrom": [10.5, 10.5, 29.0], "elements": "O Si Si O O O Si O O O O Si O Si Si O Si Si O O O Si Si O O O O O O O O O Si O O O Si Si O O O Si O O O O Si O Si O Si O O O O Si O O Si Si O O Si Si O O Si O Si O O O Hf O O Hf O O Hf O O O Hf Hf Hf O O Hf O O Hf O O Hf O O O Hf O O O O O O Hf Hf O O O O O O O O O O O Hf Hf O O O O O O Hf Hf O O Hf O O Hf Hf Hf O O O O Hf O Hf Hf Hf O O O Tm O O Tm O O Nb Tm O O O O O Tm Nb O Nb O Nb O O", "tags": "110111100111101011111011101101111001010000000011000001100111110010010000122122112221122122111222111111122111211212221221112122122211222221111221111111111111111111111111", "positions_angstrom": [[1.294, 2.429, 9.43], [2.144, 8.391, 9.116], [0.545, 3.571, 8.607], [10.409, 4.246, 15.022], [0.039, 4.577, 9.762], [6.154, 3.504, 12.403], [5.59, 6.3, 13.209], [4.433, 6.752, 5.02], [5.133, 9.379, 5.516], [8.52, 9.125, 10.229], [4.846, 5.514, 9.232], [9.498, 5.492, 10.566], [4.211, 1.226, 12.665], [8.955, 9.348, 6.657], [3.629, 1.544, 11.13], [5.259, 4.156, 5.076], [2.599, 5.702, 13.43], [7.116, 9.927, 10.607], [6.093, 10.024, 15.312], [4.613, 1.044, 9.972], [8.606, 4.547, 11.545], [8.358, 6.497, 7.91], [0.874, 7.548, 11.781], [6.518, 5.996, 11.93], [2.278, 4.126, 13.596], [4.256, 7.725, 7.458], [8.758, 6.407, 9.455], [10.128, 6.578, 11.555], [6.817, 6.023, 7.834], [9.736, 3.895, 17.966], [5.413, 7.889, 13.449], [6.785, 10.192, 12.131], [4.782, 10.208, 9.071], [9.848, 2.943, 7.633], [9.446, 10.3, 7.871], [3.329, 9.49, 9.146], [4.066, 5.213, 5.454], [0.889, 1.596, 10.785], [5.896, 3.523, 7.487], [5.955, 1.586, 5.561], [10.474, 4.151, 5.344], [6.244, 3.152, 5.941], [1.408, 8.662, 7.694], [2.59, 8.597, 5.453], [10.284, 9.016, 5.731], [8.441, 7.936, 7.231], [6.982, 4.481, 11.445], [10.246, 0.603, 10.29], [6.064, 0.06, 6.175], [7.864, 3.404, 5.754], [1.165, 8.214, 6.161], [2.559, 4.74, 5.007], [1.379, 4.453, 7.51], [7.634, 0.758, 9.724], [10.437, 9.77, 15.814], [1.242, 4.994, 5.958], [0.971, 6.608, 5.99], [2.601, 6.82, 9.107], [4.852, 9.829, 16.4], [9.056, 10.481, 9.435], [5.837, 9.243, 9.845], [6.84, 4.139, 9.858], [9.262, 3.897, 6.418], [3.867, 6.323, 8.247], [1.245, 8.461, 10.484], [5.434, 0.229, 7.674], [4.122, 8.143, 5.86], [4.809, 3.095, 15.032], [6.134, 4.733, 8.548], [9.126, 5.378, 7.06], [7.634, 10.082, 6.018], [3.843, 5.244, 7.053], [5.556, 4.371, 16.271], [5.661, 7.76, 22.177], [5.66, 10.483, 21.983], [9.438, 5.355, 16.34], [9.161, 7.76, 22.175], [7.413, 5.274, 23.938], [1.776, 0.051, 16.355], [3.645, 9.218, 19.834], [9.163, 10.483, 21.984], [0.41, 2.833, 23.988], [9.161, 3.981, 23.565], [9.269, 5.125, 19.886], [7.78, 2.882, 17.982], [3.91, 5.274, 23.938], [9.159, 2.509, 22.175], [4.284, 3.298, 13.125], [3.91, 8.082, 23.99], [7.41, 2.832, 23.993], [9.266, 0.098, 19.869], [0.736, 9.38, 19.881], [7.645, 8.67, 17.024], [9.162, 9.23, 23.567], [0.412, 8.082, 23.99], [0.412, 0.024, 23.94], [6.282, 6.261, 18.073], [2.13, 5.174, 19.803], [1.907, 6.33, 18.194], [2.091, 6.563, 12.163], [0.401, 6.488, 20.305], [3.84, 1.218, 20.356], [2.041, 8.805, 17.296], [0.41, 5.274, 23.938], [2.162, 3.98, 23.565], [2.966, 7.03, 16.597], [4.027, 5.794, 20.191], [2.476, 6.648, 14.719], [7.411, 0.023, 23.94], [4.032, 5.429, 16.77], [6.069, 5.772, 14.689], [9.163, 5.234, 21.981], [9.387, 1.302, 18.226], [2.162, 10.483, 21.983], [5.662, 5.234, 21.982], [5.662, 2.509, 22.178], [0.444, 1.299, 20.376], [5.662, 3.98, 23.565], [7.41, 6.645, 22.464], [6.253, 8.741, 19.612], [7.346, 0.887, 20.144], [5.766, 3.623, 18.24], [2.162, 2.508, 22.175], [1.466, 1.684, 15.134], [3.911, 2.833, 23.991], [3.911, 1.394, 22.466], [5.883, 5.08, 19.693], [7.412, 8.082, 23.992], [2.16, 5.234, 21.982], [2.161, 9.23, 23.566], [2.319, 3.589, 18.665], [7.111, 1.609, 16.754], [0.41, 6.644, 22.464], [5.662, 9.23, 23.567], [0.41, 1.394, 22.465], [2.161, 7.76, 22.174], [3.911, 0.024, 23.941], [1.851, 0.888, 18.178], [0.217, 7.093, 16.23], [0.645, 2.608, 18.792], [5.01, 0.066, 17.806], [7.41, 1.394, 22.466], [3.91, 6.645, 22.464], [5.447, 0.045, 19.762], [8.366, 9.072, 14.409], [0.372, 3.942, 20.27], [9.087, 6.378, 18.214], [6.753, 7.778, 15.303], [7.675, 3.868, 19.863], [4.733, 8.185, 16.476], [8.33, 0.275, 15.822], [0.461, 8.365, 13.153], [7.476, 6.4, 20.337], [7.397, 7.723, 18.63], [5.222, 10.025, 13.376], [7.677, 4.348, 16.509], [2.22, 0.739, 11.107], [4.197, 5.482, 12.974], [3.492, 3.121, 11.235], [8.963, 8.778, 19.235], [0.355, 7.783, 18.465], [9.952, 8.163, 14.763], [8.646, 6.662, 14.968], [0.31, 2.664, 14.074], [0.447, 2.388, 12.137], [2.308, 10.389, 19.897], [9.331, 1.707, 14.503], [3.572, 10.309, 15.488]]}, "structure_after_r2SCAN": {"cell_angstrom": [10.5, 10.5, 29.0], "elements": "O Si Si O O O Si O O O O Si O Si Si O Si Si O O O Si Si O O O O O O O O O Si O O O Si Si O O O Si O O O O Si O Si O Si O O O O Si O O Si Si O O Si Si O O Si O Si O O O Hf O O Hf O O Hf O O O Hf Hf Hf O O Hf O O Hf O O Hf O O O Hf O O O O O O Hf Hf O O O O O O O O O O O Hf Hf O O O O O O Hf Hf O O Hf O O Hf Hf Hf O O O O Hf O Hf Hf Hf O O O Tm O O Tm O O Nb Tm O O O O O Tm Nb O Nb O Nb O O", "tags": "110111100111101011111011101101111001010000000011000001100111110010010000122122112221122122111222111111122111211212221221112122122211222221111221111111111111111111111111", "positions_angstrom": [[1.374, 2.44, 9.363], [2.204, 8.428, 9.075], [0.545, 3.571, 8.607], [10.794, 4.533, 14.874], [0.118, 4.598, 9.756], [6.347, 3.616, 12.387], [5.93, 6.443, 13.148], [4.433, 6.752, 5.02], [5.133, 9.379, 5.516], [8.58, 9.199, 10.245], [4.849, 5.508, 9.234], [9.625, 5.565, 10.547], [4.354, 1.356, 12.645], [8.955, 9.348, 6.657], [3.736, 1.673, 11.129], [5.259, 4.156, 5.076], [2.935, 5.893, 13.355], [7.2, 10.046, 10.597], [6.54, 10.316, 15.2], [4.666, 1.128, 9.946], [8.755, 4.604, 11.521], [8.358, 6.497, 7.91], [1.075, 7.605, 11.72], [6.732, 6.118, 11.796], [2.566, 4.331, 13.548], [4.256, 7.725, 7.458], [8.839, 6.452, 9.445], [10.345, 6.605, 11.532], [6.817, 6.023, 7.834], [10.35, 4.282, 17.86], [5.754, 8.03, 13.422], [6.935, 10.403, 12.111], [4.823, 10.264, 9.093], [9.848, 2.943, 7.633], [9.446, 10.3, 7.871], [3.388, 9.523, 9.136], [4.066, 5.213, 5.454], [0.994, 1.659, 10.745], [5.896, 3.523, 7.487], [5.955, 1.586, 5.561], [10.474, 4.151, 5.344], [6.244, 3.152, 5.941], [1.408, 8.662, 7.694], [2.59, 8.597, 5.453], [10.284, 9.016, 5.731], [8.441, 7.936, 7.231], [7.142, 4.569, 11.385], [10.333, 0.655, 10.295], [6.064, 0.06, 6.175], [7.864, 3.404, 5.754], [1.165, 8.214, 6.161], [2.559, 4.74, 5.007], [1.379, 4.453, 7.51], [7.728, 0.841, 9.684], [10.862, 10.072, 15.735], [1.242, 4.994, 5.958], [0.971, 6.608, 5.99], [2.617, 6.843, 9.11], [5.328, 10.163, 16.316], [9.139, 10.532, 9.434], [5.89, 9.345, 9.908], [6.93, 4.176, 9.823], [9.262, 3.897, 6.418], [3.867, 6.323, 8.247], [1.323, 8.554, 10.438], [5.434, 0.229, 7.674], [4.122, 8.143, 5.86], [5.154, 3.282, 15.001], [6.134, 4.733, 8.548], [9.126, 5.378, 7.06], [7.634, 10.082, 6.018], [3.843, 5.244, 7.053], [6.084, 4.521, 16.16], [6.334, 8.201, 22.029], [6.332, 10.924, 21.836], [9.946, 5.662, 16.238], [9.833, 8.2, 22.028], [8.085, 5.714, 23.79], [2.228, 0.38, 16.215], [4.294, 9.626, 19.708], [9.836, 10.924, 21.836], [1.082, 3.274, 23.84], [9.833, 4.422, 23.417], [9.92, 5.531, 19.755], [8.384, 3.21, 17.943], [4.582, 5.715, 23.79], [9.831, 2.95, 22.028], [4.506, 3.416, 13.12], [4.582, 8.523, 23.842], [8.083, 3.273, 23.846], [9.946, 0.509, 19.719], [1.388, 9.803, 19.725], [8.163, 9.028, 16.882], [9.834, 9.671, 23.419], [1.084, 8.523, 23.842], [1.084, 0.465, 23.793], [6.886, 6.698, 17.952], [2.781, 5.566, 19.671], [2.498, 6.663, 18.042], [2.353, 6.683, 12.077], [1.052, 6.905, 20.164], [4.492, 1.633, 20.205], [2.576, 9.121, 17.085], [1.082, 5.715, 23.79], [2.834, 4.421, 23.417], [3.528, 7.302, 16.448], [4.667, 6.226, 20.054], [2.914, 6.885, 14.614], [8.083, 0.464, 23.793], [4.673, 5.753, 16.618], [6.559, 5.928, 14.566], [9.835, 5.674, 21.833], [10.025, 1.7, 18.091], [2.834, 10.923, 21.836], [6.334, 5.675, 21.834], [6.334, 2.95, 22.03], [1.124, 1.718, 20.225], [6.334, 4.421, 23.417], [8.083, 7.086, 22.317], [6.927, 9.203, 19.526], [8.013, 1.376, 19.97], [6.345, 3.986, 18.205], [2.834, 2.949, 22.028], [1.881, 1.924, 14.906], [4.583, 3.274, 23.843], [4.583, 1.834, 22.318], [6.515, 5.505, 19.553], [8.084, 8.522, 23.844], [2.832, 5.674, 21.834], [2.834, 9.67, 23.418], [2.996, 3.968, 18.551], [7.585, 1.977, 16.735], [1.082, 7.085, 22.316], [6.334, 9.671, 23.419], [1.082, 1.835, 22.317], [2.833, 8.201, 22.026], [4.583, 0.465, 23.794], [2.452, 1.269, 17.988], [0.71, 7.386, 16.108], [1.304, 3.02, 18.643], [5.536, 0.423, 17.695], [8.082, 1.835, 22.319], [4.583, 7.086, 22.316], [6.122, 0.499, 19.613], [8.76, 9.33, 14.3], [1.031, 4.343, 20.13], [9.67, 6.772, 18.107], [7.173, 8.001, 15.227], [8.31, 4.312, 19.749], [5.225, 8.522, 16.395], [8.687, 0.555, 15.709], [0.778, 8.493, 13.065], [8.13, 6.84, 20.21], [8.019, 8.13, 18.523], [5.396, 10.168, 13.375], [8.202, 4.646, 16.454], [2.334, 0.846, 11.125], [4.524, 5.627, 12.959], [3.651, 3.25, 11.231], [9.606, 9.23, 19.028], [0.954, 8.164, 18.305], [10.352, 8.464, 14.708], [9.075, 6.959, 14.944], [0.652, 2.93, 13.944], [0.616, 2.574, 12.036], [2.968, 10.801, 19.74], [9.691, 2.001, 14.453], [4.051, 10.634, 15.385]]}, "notes_on_the_results": {"known_limit": "Where our DFT code holds a lanthanide's 4f shell in the core, it uses pslibrary's PAW files with an added f projector. That projector was set by agreement with VASP, so a repeat in VASP isn't wholly independent. "}, "run_times": ["melt and quench of 2 cells with the learned potential PET-MAD, 64 runs (168 atoms): 2,195 to 6,364 s each on 4 vCPUs (AMD EPYC, Intel Xeon).", "r²SCAN relaxation in our DFT code, 128 runs (168 atoms): 156 to 834 s each on 16 vCPUs (AMD EPYC, Intel Xeon).", "HSE06 single point in our DFT code, 4 runs (168 atoms): 662 to 961 s each on 16 vCPUs (AMD EPYC)."]}